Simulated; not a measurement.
{"formula": "UO2Cl", "space_group": "Cmcm", "property": "magnetic ground state among collinear orders", "method": {"name": "r²SCAN+rVV10", "program": "dft", "known_error": "On compounds of Ce, Yb and the actinides in our tests, it told rightly whether a magnet has a net moment or is an antiferromagnet in 29 of 41, and gave moments to 30 of 43 that have no magnetic order. Its competing phases and elements may have used any of our builds. Put on one zero, their energies agreed within 0.13 meV per atom in nine of ten, but about one magnetic run in fifty ended in another state."}, "notes": ["The moments are spins alone, and a site's is that within a sphere whose radius is about 0.4 of its atom's shortest bond.", "The values with spin–orbit coupling rest on a further run, with no atom moved and the spins started along c. All the others leave it out. A small change in an actinide's spin doesn't show that the coupling matters little.", "A partly filled 5f shell has several states in r²SCAN, and a calculation can end in one that is up to 0.1 eV per atom above the lowest, with another gap and another ranking of the magnetic orders.", "The moments on uranium are the spins alone, without the orbital moment, which opposes the spin and is usually as large or larger. The real moments on uranium, and their order, may be quite different, or they may vanish.", "r²SCAN puts the filled 5f levels of uranium too high and the empty ones too low, so the real gap may be much wider than r²SCAN's, as it was by 1.5 to 2 eV in our tests of three dioxides.", "With spin–orbit coupling a gap in r²SCAN+rVV10 is usually too narrow, so it needn't be nearer the real one than the gap without."], "caution": "Some of these results are doubtful; see the notes after them.", "values": {"magnetic_order": "antiferromagnetic", "kind_of_order_is_decided_in_this_method": true, "net_moment_μB_per_formula_unit": 0.0, "site_moments_μB": {"U": [0.86, -0.86]}, "with_spin_orbit": {"sizes_of_spin_moments_μB": {"U": 0.79}}, "without_it_on_the_same_k_points": {"sizes_of_spin_moments_μB": {"U": 0.86}}, "list_of_orders_from_another_structure_or_filling": [{"order": "spins opposed in all of the U–U pairs at 3.81 Å, none at 3.91 Å, all at 4.12 Å and half at 6.84 Å", "energy_meV_per_magnetic_atom": -17.7}, {"order": "the ground state's order (spins opposed in half of the U–U pairs at 3.81 Å, all at 3.91 Å, all at 4.12 Å and half at 6.84 Å)", "energy_meV_per_magnetic_atom": -13.8}, {"order": "spins opposed in all of the U–U pairs at 3.81 Å, none at 3.91 Å, none at 4.12 Å and none at 6.84 Å", "energy_meV_per_magnetic_atom": -10.1}, {"order": "spins opposed in all of the U–U pairs at 3.81 Å, none at 3.91 Å, none at 4.12 Å and all at 6.84 Å", "energy_meV_per_magnetic_atom": -10.1}, {"order": "parallel spins", "energy_meV_per_magnetic_atom": 0}]}, "structure": {"cell": {"a": 4.114, "b": 18.777, "c": 3.956}, "sites": [["U", "4c", 0, 0.0851, 0.25], ["O", "4c", 0, 0.5853, 0.25], ["O", "4c", 0, 0.9619, 0.25], ["Cl", "4c", 0, 0.8091, 0.25]], "relaxed_in": "r²SCAN+rVV10", "starting_structure": "a guess, made by putting other elements into another crystal's structure, and relaxing or resizing it with learned potentials"}, "ground_state": {"method": "r²SCAN+rVV10", "program": "dft", "energy_above_hull_meV_per_atom": 0}, "notes_on_the_results": {"notes": ["By their coarse meshes of k-points, the list's energies can be several meV off.", "The runs in the list of orders had another structure, spin state or filling of the orbitals than the ground state, so their energies don't measure the coupling of its spins.", "Spins are opposed in half of the U–U pairs at 3.76 Å and in all at 3.96 Å. The spins form (111) layers 0.9 to 1.9 Å apart, two up and two down. The pairs that O bridges at over 140° are U–O–U at 4.11 Å (180°), all opposed.", "This is the lowest state found from 14 collinear starts. The list's distances and energies, per U, are from rougher runs with fewer k-points, on the structure to which parallel spins first relaxed. With the two compared states relaxed and with the full k-points, this state lies 11.4 meV per U below parallel spins. The order that is lowest in the list ends 15.0 meV per U above this one. It seems to lack the change of structure that this one has. So that difference may be no coupling of the spins, and the pattern of the opposed spins is in doubt. The list leaves out further states, from −7.0 up.", "Parallel spins gain 21 meV per U by a distortion that changes the crystal's symmetry, to which an opposed order led, and the comparison allows for that. Much of that gain may come from another filling of the f orbitals, and not from the atoms' moves.", "In its magnetic order, a distortion strains the crystal by up to 0.4% and shifts atoms by up to 0.06 Å, which is averaged out in the structure that is given. Before that averaging, U has 5 O at 2.06 to 2.31 Å."]}}